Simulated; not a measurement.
{"formula": "V3Cr2Ga2", "space_group": "C2/m", "property": "plasma frequency and Fermi velocity", "method": {"name": "r²SCAN", "program": "The DFT code and BoltzTraP2 26.3.1", "known_error": "In our tests on 28 metals, its plasma frequencies missed the measured ones by 13% in the median and were mostly too high, most of all in the magnets Fe and FeSn, at 1.7 and 2.6 times the measured."}, "notes": ["BoltzTraP2 interpolated the bands from 782 irreducible k-points. The sums over the Fermi surface are at 300 K, without spin–orbit coupling. The plasma frequency is Drude's, unscreened. All electrons are taken to have one mean free path λ, which isn't calculated. Correlations that make electrons heavier are left out.", "These are the figures of the magnetic order that is given, and can change much with that order.", "The remaining notes are on the crystal's structure and ground state.", "r²SCAN puts the magnetic metals Cr, Fe and Co too low in energy beside many of their compounds, so one that has been made can seem unstable, most of all where that element is among its competing phases.", "r²SCAN can give a metal moments that are too large, or that the real one lacks, and can choose the wrong order."], "structure": {"cell": {"a": 9.096, "b": 3.115, "c": 6.764, "beta": 96.31}, "sites": [["V", "2a", 0, 0, 0], ["V", "4i", 0.1433, 0, 0.4282], ["Cr", "4i", 0.3018, 0, 0.8635], ["Ga", "4i", 0.4161, 0, 0.2751]], "relaxed_in": "r²SCAN", "starting_structure": "a calculated one from the Alexandria database"}, "values": {"plasma_frequency_eV": 1.85, "rms_fermi_velocity_1e5_m_per_s": 1.65, "resistivity_times_mean_free_path_1e-16_ohm_m2": 26.5, "lowest_plasma_frequency_eV": 1.17, "highest_plasma_frequency_eV": 2.42, "resistivity_times_mean_free_path_along_best_axis_1e-16_ohm_m2": 16.0, "resistivity_times_mean_free_path_along_worst_axis_1e-16_ohm_m2": 58.5}, "ground_state": {"method": "r²SCAN", "program": "dft", "energy_above_hull_meV_per_atom": 77, "magnetic_order": "antiferromagnetic"}, "notes_on_the_results": {"notes": ["The plasma frequency is 2.42 eV along b, 1.74 at 23° from [101] and 1.17 at 6° from [10−1], with a root mean square of 1.85. On their own k-mesh, these sums have 0.65 states per eV and atom at the Fermi level.", "The resistivity times λ is 16.0 × 10⁻¹⁶ Ω m² along b, 29.6 at 20° from [101] and 58.5 at 4° from [10−1], with a harmonic mean of 26.5."]}, "run_times": {"this_property": ["r²SCAN single point with band energies, 6 runs (14 atoms, 480 k-points, spin-polarised): from 42 s (bands at 110 k-points) to 60 s (bands at 391 k-points) on 16 vCPUs (AMD EPYC), summing to 5.3 min.", "BoltzTraP2, band interpolation and Boltzmann transport, 3 runs (14 atoms, 18 bands): from 5 s (110 irreducible k-points) to 7 s (782 irreducible k-points) on 4 vCPUs (AMD EPYC), summing to 17 s.", "Together these used 86 vCPU-minutes."]}}